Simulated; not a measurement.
{"formula": "LiEuPS4", "space_group": "I4_1/acd", "property": "band gap and magnetic moments under pressure", "method": {"name": "r²SCAN, from cells of slightly less and more volume with the shape and atoms relaxed, at 0 K", "program": "dft", "known_error": "In our tests of r²SCAN on nine mostly stiff crystals without moments, the gap's dE/d ln V was on average 1.0 eV from the measured one and its dE/dP 7 meV per GPa, though a soft crystal's error per GPa can be many times that, and those tests say nothing of a magnet's slopes."}, "notes": ["The remaining notes are on the crystal's structure and ground state.", "r²SCAN can make the volume of a compound of divalent Eu 5% too small.", "r²SCAN puts europium's filled 4f states too high, so the real gap may be much wider than r²SCAN's.", "r²SCAN can choose the wrong magnetic order, or give one to a crystal that really has none."], "caution": "The crystal's structure or ground state is in some doubt; see the notes after the results.", "values": {"gap_slope_with_pressure_meV_per_GPa": -57.2, "gap_slope_with_log_volume_eV": 1.64, "least_direct_gap_slope_with_log_volume_eV": 1.64, "log_moment_slope_with_log_volume": 0.02, "hydrostatic_bulk_modulus_GPa": 28.7}, "structure": {"origin_choice": 2, "cell": {"a": 11.451, "c": 19.928}, "sites": [["Li", "16e", 0.2168, 0, 0.25], ["Eu", "8a", 0, 0.25, 0.375], ["Eu", "8b", 0, 0.25, 0.125], ["P", "16e", 0.4658, 0, 0.25], ["S", "32g", 0.0669, 0.0027, 0.3347], ["S", "32g", 0.101, 0.1162, 0.5025]], "relaxed_in": "r²SCAN", "starting_structure": "a measured one from the Crystallography Open Database"}, "ground_state": {"method": "r²SCAN", "program": "dft", "energy_above_hull_meV_per_atom": 0, "band_gap_eV": 0.65, "magnetic_order": "ferromagnetic", "kind_of_order_is_decided_in_this_method": false}, "notes_on_the_results": {"notes": ["With 2% less and more volume (steps of 0.02 in ln V), and the shape and atoms relaxed, in the same magnetic order, the pressure changes by +0.60 and −0.55 GPa, which is a bulk modulus of 28.7 GPa. Each 1% of volume changes a by 0.33% and c by 0.33%.", "The r²SCAN gap changes by −31 meV when squeezed and by +35 meV when stretched, so dE/d ln V is 1.64 eV and dE/dP is −57.2 meV per GPa.", "The gap stays direct, so the least direct gap has nearly the same slope.", "The integral of the spin density's size, which is 1.02 μB per atom, changes by −0.03% when squeezed and by +0.03% when stretched, so d ln m/d ln V is 0.02. The net moment doesn't change.", "The remaining notes are on the crystal's structure and ground state.", "The magnetic order is undecided, since the lowest states are too close to rank with confidence."]}, "run_times": {"this_property": ["r²SCAN relaxation in a fixed cell, 5 runs (56 atoms, 32 k-points, spin-polarised): from 58 s (3 steps) to 4.6 min (4 steps) on 16 vCPUs, summing to 11 min.", "r²SCAN single point with band energies, 3 runs (56 atoms, 32 k-points, bands at 10 k-points, spin-polarised): 38 to 85 s each on 16 vCPUs, summing to 2.8 min.", "Together these used 3.8 vCPU-hours."]}}